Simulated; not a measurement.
{"material": "amorphous SiO₂/largely crystalline HfO₂ with an oxide layer of 75% Pr and 25% Ba", "family": "dipole layers between amorphous silica and largely crystalline hafnia", "design": {"dopant": "Ba", "codopant": "Pr", "share": 75}, "added_cations_1e14_per_cm2": {"Ba": 1.81, "Pr": 5.44}, "method": "Learned potentials made this structure. NEP89 quenched the two films, and PET-MAD relaxed them, and then, with every mass set to 25 u, melted the middle of the stack at 5000 K, held it at 3200 K for 4.5 ps, cooled it to 1400 K in 9 ps and then to 100 K, and relaxed it. r²SCAN in our DFT code at 500 eV (PAW, Γ point, dipole correction) then relaxed it for up to 12 steps, towards 0.12 eV/Å. Atoms tagged 0 stayed where the potentials put them, and those tagged 2 moved as one body. The undoped stacks' and crystalline oxides' values were calculated beforehand in our DFT code, with the same PAW files. A threshold shift is the vacuum step of a blank, which is the same stack with a layer of HfO₂, less this stack's. The learned potential is poor for open 4f shells, so it melted La in place of Pr, and only the DFT relaxation tells the two apart. There Pr is trivalent, with its 4f electrons held in the core, so their levels are left out of the gap.", "check_against_measurements": "This method missed its check: for six elements, differences between mean shifts were 0.32 V off, where 0.25 was allowed and predicting no change gives 0.44. That supports a large change's direction, and not its size. The other quantities are unchecked. No measured shift was compared for Ba. No measured shift was compared for Pr.", "limits": "There is no silicon channel, gate metal or fixed charge, and the layer was put at the interface by hand. The potentials have no explicit long-range electrostatics. PET-MAD's energies favour large dipoles more than r²SCAN's do, so it probably exaggerates differences between layers. The slab's free faces can set its gap. The melt's height is fixed by an assumed volume for each oxide, which the added thickness mostly repeats.", "note": "This is one small glass. Its step scatters from glass to glass by 0.6 to 1.2 V, depending on the layer, so only the mean of many is a prediction. A state's shares are as our DFT code divides it among the atoms, and another division would give other shares.", "caution": "Some of these results are doubtful; see the notes after them.", "zero_of_the_shifts": "The blank only adds HfO₂ to HfO₂, which should shift nothing, yet its vacuum step lies 0.26 ± 0.05 V from that of the stack with no layer, for an unknown cause. So the zero of these shifts is unsure by about that much, and those from the blank were mostly more negative than the measured ones.", "threshold_shift_of_all_cells_V": {"mean": -0.905, "standard_error": 0.081, "cells": 128, "mean_from_the_stack_with_no_layer": -0.641}, "r2SCAN": {"vacuum_step_hafnia_less_silica_eV": 0.169, "slab_gap_eV": 4.07, "highest_filled_state_shares": {"O": 0.95, "Si": 0.0, "Hf": 0.04, "Pr": 0.0, "Ba": 0.0}, "lowest_empty_state_shares": {"O": 0.67, "Si": 0.27, "Hf": 0.0, "Pr": 0.03, "Ba": 0.03}, "threshold_shift_V": -0.903, "largest_force_left_eV_per_angstrom": 0.105, "dopants": {"Ba": {"effective_coordination_number": 4.56, "oxygen_bond_angstrom": 2.692, "share_of_its_oxygens_on_Si": 0.91, "share_of_its_oxygens_on_Hf": 0.09}, "Pr": {"effective_coordination_number": 5.64, "oxygen_bond_angstrom": 2.418, "share_of_its_oxygens_on_Si": 0.55, "share_of_its_oxygens_on_Hf": 0.55}}, "Si_O_Si_bridges": 40, "oxygens_on_one_Si": 16, "O_O_bonds": 0}, "structure_from_the_learned_potentials": {"cell_angstrom": [10.5, 10.5, 30.0], "elements": "O O Si O O O O O O O Si O O O Si Si O O Si Si O O Si Si O O Si O Si Si O Si Si Si Si Si O Si Si O Si O Si O O O O O Si O O O O O O Si O O O O O O O Si O O Si O O O O O O Hf Hf Hf O O O Hf O O O O O Hf O O O Hf Hf Hf O O O Hf O O O O O Hf O O O O O O O Hf O O O O Hf O Hf O O Hf Hf O O O Hf O O O O O Hf O Hf Hf Hf Hf O Hf O O O Hf O Hf Pr O O O O O Ba Pr Pr O O Ba O Pr O O Pr O Pr", "tags": "1010001011010010111101101000001110001111111110101111000010000010000101112211222121112211111212222121121221212212111112122111222222211112111222211111111111111111111", "positions_angstrom": [[8.409, 8.97, 10.234], [10.096, 2.97, 6.328], [0.67, 10.241, 11.51], [10.276, 7.886, 8.451], [8.275, 9.634, 7.808], [0.673, 5.413, 7.57], [8.544, 5.594, 10.239], [6.567, 9.819, 5.663], [0.611, 5.932, 9.898], [7.398, 9.21, 15.171], [7.968, 6.648, 6.677], [10.011, 8.706, 15.287], [10.433, 0.871, 7.873], [6.603, 4.826, 8.669], [4.7, 7.367, 10.986], [10.237, 1.318, 6.318], [1.908, 5.01, 12.905], [10.126, 9.123, 12.123], [6.099, 0.791, 12.26], [3.054, 4.8, 11.813], [8.426, 7.992, 5.821], [3.323, 1.473, 11.16], [8.901, 9.845, 15.523], [3.906, 7.888, 8.227], [6.366, 2.233, 13.133], [9.047, 0.356, 5.694], [1.273, 0.52, 8.704], [5.052, 3.951, 6.848], [8.095, 9.594, 6.195], [8.754, 8.41, 8.76], [6.617, 4.247, 11.376], [3.138, 0.822, 12.636], [3.099, 2.481, 9.951], [2.573, 0.771, 6.164], [4.541, 2.48, 7.298], [5.128, 10.182, 6.328], [4.678, 0.317, 12.976], [9.08, 4.572, 15.5], [8.474, 9.014, 11.89], [4.965, 8.101, 12.358], [6.945, 5.347, 10.203], [3.63, 6.177, 11.19], [5.883, 3.806, 12.799], [2.701, 3.942, 10.47], [10.332, 1.098, 11.57], [2.347, 10.496, 7.599], [10.058, 3.828, 11.389], [4.578, 6.407, 8.078], [9.939, 4.756, 10.122], [6.125, 1.127, 10.733], [6.138, 6.696, 10.531], [7.423, 10.177, 12.414], [7.896, 7.128, 8.246], [5.435, 1.147, 7.01], [3.135, 2.264, 6.502], [9.962, 4.317, 7.29], [4.165, 8.327, 9.762], [4.354, 2.448, 8.905], [2.32, 7.533, 7.988], [6.473, 6.124, 6.32], [8.878, 5.3, 6.567], [1.109, 0.936, 5.483], [2.047, 10.086, 12.359], [0.96, 6.769, 8.464], [9.624, 3.639, 8.737], [4.681, 8.892, 7.214], [5.628, 5.337, 7.471], [1.766, 1.966, 9.184], [3.78, 10.468, 5.404], [8.277, 7.622, 12.662], [0.169, 4.75, 15.161], [0.994, 9.982, 9.903], [5.925, 5.637, 22.585], [7.18, 2.135, 24.166], [8.838, 3.837, 19.176], [6.25, 2.045, 20.404], [8.648, 5.639, 22.772], [5.925, 2.136, 22.584], [5.888, 0.386, 24.541], [3.466, 7.36, 19.351], [5.886, 7.392, 24.541], [2.016, 0.402, 20.437], [8.572, 3.386, 14.51], [7.586, 5.499, 18.953], [0.633, 3.888, 24.533], [9.764, 7.387, 23.06], [5.072, 8.841, 18.751], [10.053, 7.342, 20.94], [10.17, 2.146, 18.883], [6.284, 9.06, 16.922], [9.002, 0.476, 19.072], [7.182, 9.134, 24.166], [8.497, 10.443, 17.072], [3.4, 2.138, 22.781], [5.928, 9.132, 22.583], [9.762, 3.887, 23.058], [0.634, 0.387, 24.534], [7.61, 7.882, 17.798], [8.65, 9.136, 22.773], [4.82, 3.992, 20.89], [9.119, 0.767, 14.777], [4.512, 7.39, 23.071], [2.305, 8.896, 18.786], [8.329, 7.385, 24.59], [3.074, 3.887, 24.593], [4.748, 7.424, 20.982], [5.886, 3.89, 24.542], [2.352, 2.43, 18.654], [8.327, 3.887, 24.585], [1.924, 9.136, 24.166], [10.06, 3.88, 20.87], [0.632, 7.387, 24.534], [7.335, 0.111, 20.153], [8.498, 4.026, 16.947], [6.241, 5.566, 20.541], [4.889, 0.336, 20.889], [1.068, 2.186, 20.39], [0.676, 5.631, 22.577], [7.374, 3.772, 20.673], [1.926, 5.635, 24.165], [7.181, 5.637, 24.166], [2.065, 7.376, 20.805], [10.015, 0.415, 20.887], [4.979, 2.319, 18.987], [9.763, 0.388, 23.06], [3.397, 9.14, 22.781], [3.073, 0.388, 24.596], [3.398, 5.639, 22.779], [0.672, 2.135, 22.579], [8.329, 0.386, 24.588], [4.514, 0.388, 23.072], [9.908, 9.08, 19.021], [8.852, 7.244, 19.232], [0.948, 9.143, 20.418], [6.049, 9.086, 20.536], [4.514, 3.89, 23.069], [5.341, 7.544, 16.05], [3.649, 3.952, 19.067], [5.569, 0.425, 16.797], [0.674, 9.132, 22.579], [8.646, 2.136, 22.772], [1.926, 2.137, 24.165], [3.072, 7.387, 24.594], [0.98, 5.602, 20.456], [7.323, 1.887, 16.048], [4.401, 4.165, 17.095], [2.42, 5.7, 18.87], [7.655, 2.137, 18.716], [8.433, 6.041, 15.143], [10.1, 5.618, 18.928], [8.256, 1.546, 9.761], [10.264, 6.97, 13.956], [6.23, 5.544, 16.985], [2.388, 1.8, 13.674], [4.263, 3.894, 12.523], [2.866, 3.926, 15.146], [2.125, 3.914, 20.679], [6.332, 7.27, 13.914], [6.053, 4.796, 14.064], [4.99, 5.844, 18.983], [3.614, 0.461, 18.581], [7.324, 7.461, 20.582], [10.455, 2.631, 13.313]]}, "structure_after_r2SCAN": {"cell_angstrom": [10.5, 10.5, 30.0], "elements": "O O Si O O O O O O O Si O O O Si Si O O Si Si O O Si Si O O Si O Si Si O Si Si Si Si Si O Si Si O Si O Si O O O O O Si O O O O O O Si O O O O O O O Si O O Si O O O O O O Hf Hf Hf O O O Hf O O O O O Hf O O O Hf Hf Hf O O O Hf O O O O O Hf O O O O O O O Hf O O O O Hf O Hf O O Hf Hf O O O Hf O O O O O Hf O Hf Hf Hf Hf O Hf O O O Hf O Hf Pr O O O O O Ba Pr Pr O O Ba O Pr O O Pr O Pr", "tags": "1010001011010010111101101000001110001111111110101111000010000010000101112211222121112211111212222121121221212212111112122111222222211112111222211111111111111111111", "positions_angstrom": [[8.495, 8.986, 10.23], [10.096, 2.97, 6.328], [0.853, 10.189, 11.483], [10.276, 7.886, 8.451], [8.275, 9.634, 7.808], [0.673, 5.413, 7.57], [8.615, 5.584, 10.2], [6.567, 9.819, 5.663], [0.665, 5.938, 9.901], [8.173, 8.988, 14.945], [7.968, 6.648, 6.677], [10.783, 8.554, 14.999], [10.433, 0.871, 7.873], [6.603, 4.826, 8.669], [4.783, 7.346, 10.987], [10.237, 1.318, 6.318], [2.096, 5.086, 12.929], [10.311, 9.076, 12.069], [6.252, 0.682, 12.208], [3.208, 4.794, 11.822], [8.426, 7.992, 5.821], [3.456, 1.424, 11.149], [9.661, 9.67, 15.276], [3.906, 7.888, 8.227], [6.515, 2.165, 13.005], [9.047, 0.356, 5.694], [1.273, 0.52, 8.704], [5.052, 3.951, 6.848], [8.095, 9.594, 6.195], [8.754, 8.41, 8.76], [6.749, 4.098, 11.224], [3.33, 0.742, 12.618], [3.135, 2.441, 9.975], [2.573, 0.771, 6.164], [4.541, 2.48, 7.298], [5.128, 10.182, 6.328], [4.85, 0.215, 12.941], [9.532, 4.391, 15.291], [8.664, 8.953, 11.87], [5.046, 8.012, 12.394], [7.024, 5.313, 10.17], [3.714, 6.142, 11.096], [6.077, 3.737, 12.695], [2.737, 3.875, 10.562], [10.564, 1.069, 11.528], [2.347, 10.496, 7.599], [10.178, 3.829, 11.378], [4.578, 6.407, 8.078], [10.005, 4.746, 10.117], [6.26, 0.935, 10.664], [6.233, 6.646, 10.588], [7.591, 10.088, 12.43], [7.896, 7.128, 8.246], [5.435, 1.147, 7.01], [3.135, 2.264, 6.502], [9.962, 4.317, 7.29], [4.24, 8.306, 9.761], [4.354, 2.448, 8.905], [2.32, 7.533, 7.988], [6.473, 6.124, 6.32], [8.878, 5.3, 6.567], [1.109, 0.936, 5.483], [2.231, 10.029, 12.322], [0.96, 6.769, 8.464], [9.624, 3.639, 8.737], [4.681, 8.892, 7.214], [5.628, 5.337, 7.471], [1.78, 1.948, 9.225], [3.78, 10.468, 5.404], [8.555, 7.48, 12.491], [0.604, 4.543, 14.98], [1.102, 9.924, 9.866], [6.951, 5.418, 22.34], [8.206, 1.916, 23.922], [9.77, 3.631, 18.958], [7.213, 1.835, 20.167], [9.674, 5.42, 22.527], [6.952, 1.917, 22.34], [6.914, 0.167, 24.296], [4.418, 7.148, 19.131], [6.912, 7.173, 24.296], [2.982, 0.195, 20.219], [8.926, 3.219, 14.348], [8.524, 5.306, 18.742], [1.659, 3.669, 24.288], [10.79, 7.169, 22.815], [6.007, 8.631, 18.564], [11.051, 7.114, 20.666], [11.112, 1.936, 18.613], [7.157, 8.834, 16.742], [9.968, 0.244, 18.835], [8.208, 8.915, 23.922], [9.298, 10.198, 16.864], [4.426, 1.919, 22.536], [6.954, 8.914, 22.338], [10.789, 3.668, 22.814], [1.66, 0.168, 24.289], [8.495, 7.668, 17.602], [9.676, 8.918, 22.528], [5.826, 3.742, 20.66], [9.812, 0.64, 14.596], [5.538, 7.171, 22.826], [3.258, 8.684, 18.558], [9.356, 7.167, 24.345], [4.101, 3.669, 24.348], [5.752, 7.195, 20.743], [6.913, 3.671, 24.297], [3.299, 2.212, 18.392], [9.353, 3.669, 24.34], [2.951, 8.917, 23.922], [11.052, 3.665, 20.614], [1.659, 7.168, 24.289], [8.324, -0.121, 19.929], [9.106, 3.836, 16.772], [7.212, 5.36, 20.313], [5.877, 0.134, 20.63], [2.026, 1.974, 20.124], [1.702, 5.413, 22.332], [8.363, 3.551, 20.448], [2.952, 5.416, 23.92], [8.208, 5.419, 23.921], [3.055, 7.157, 20.58], [11.001, 0.203, 20.626], [5.973, 2.139, 18.715], [10.789, 0.169, 22.816], [4.424, 8.921, 22.536], [4.1, 0.169, 24.351], [4.424, 5.42, 22.534], [1.699, 1.916, 22.334], [9.355, 0.167, 24.343], [5.54, 0.169, 22.827], [10.869, 8.862, 18.759], [9.809, 7.026, 18.978], [1.92, 8.928, 20.165], [7.051, 8.859, 20.31], [5.54, 3.671, 22.825], [6.083, 7.364, 15.953], [4.605, 3.718, 18.854], [6.351, 0.163, 16.639], [1.701, 8.914, 22.334], [9.672, 1.918, 22.528], [2.953, 1.918, 23.92], [4.098, 7.169, 24.349], [1.943, 5.387, 20.195], [8.058, 1.66, 16.081], [5.215, 3.965, 16.841], [3.349, 5.496, 18.605], [8.61, 1.896, 18.496], [8.869, 5.853, 14.971], [11.04, 5.382, 18.658], [8.449, 1.599, 9.979], [10.663, 6.751, 13.683], [7.04, 5.379, 16.798], [2.661, 1.746, 13.683], [4.441, 3.92, 12.514], [3.288, 3.837, 15.279], [3.111, 3.702, 20.426], [6.664, 7.148, 13.733], [6.408, 4.797, 13.86], [5.899, 5.598, 18.798], [4.59, 0.225, 18.432], [8.327, 7.256, 20.362], [10.873, 2.56, 13.241]]}, "notes_on_the_results": {"known_limit": "Where our DFT code holds a lanthanide's 4f shell in the core, it uses pslibrary's PAW files with an added f projector. That projector was set by agreement with VASP, so a repeat in VASP isn't wholly independent. "}, "run_times": ["melt and quench of 2 cells with the learned potential PET-MAD, 64 runs (163 atoms): 4,009 to 5,451 s each on 4 vCPUs (AMD EPYC).", "r²SCAN relaxation in our DFT code, 128 runs (163 atoms): 138 to 1,197 s each on 16 vCPUs (AMD EPYC, Intel Xeon).", "HSE06 single point in our DFT code, 4 runs (163 atoms): 580 to 788 s each on 16 vCPUs (AMD EPYC)."]}